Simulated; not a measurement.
{"formula": "RbEu2Br5", "space_group": "I4/mcm", "property": "lattice thermal conductivity", "of": {"temperature_K": 600}, "method": {"name": "the phonons' Boltzmann equation with three-phonon, four-phonon and isotope scattering but none by spins, and wave-like tunnelling between branches, on forces from r²SCAN+rVV10", "program": "The DFT code, phono3py 4.13 and FourPhonon 1.3, with our own scripts for the force constants", "known_error": "In our tests near 300 K, some in PBEsol, crystals that were too anharmonic for this method or had imaginary modes came out at 0.3 to 4 times the measured value."}, "notes": ["The crystal is taken as perfectly ordered, and any mixing of its elements on one kind of site, as in a solid solution, would usually lower the conductivity, and greatly if their masses differ widely.", "The forces are those of the ferromagnetic state that was calculated, at 0 K. Heat that the spins carry is left out, and so is their scattering of phonons. That scattering would lower the lattice's part, above all where the spins are disordered. In our test at 300 K, MnF₂, MnO and MnTe, and NiO and Fe₂O₃ with a U, came out at 0.7 to 1.4 times their measured conductivities, but Cr₂O₃ at 3.4 times.", "An element's sites are numbered in the order in which the structure lists them.", "Wavevectors q are in the reciprocal axes of the conventional cell.", "The remaining notes are on the crystal's structure and ground state.", "r²SCAN can make the volume of a compound of divalent Eu 5% too small.", "r²SCAN puts europium's filled 4f states too high, so the real gap may be much wider than r²SCAN's.", "r²SCAN+rVV10 can choose the wrong magnetic order, or give one to a crystal that really has none."], "caution": "Some of these results are doubtful; see the notes after them.", "structure": {"cell": {"a": 8.39, "c": 14.215}, "sites": [["Rb", "4a", 0, 0, 0.25], ["Eu", "8h", 0.1556, 0.6556, 0], ["Br", "4c", 0, 0, 0], ["Br", "16l", 0.1486, 0.6486, 0.3655]], "relaxed_in": "r²SCAN+rVV10", "starting_structure": "a calculated one from the Open Quantum Materials Database"}, "values": {"conductivity_W_per_m_K": null}, "ground_state": {"method": "r²SCAN+rVV10", "program": "dft", "energy_above_hull_meV_per_atom": 18, "magnetic_order": "ferromagnetic", "kind_of_order_is_decided_in_this_method": false}, "notes_on_the_results": {"notes": ["The conductivity isn't settled, since in displacements as large as thermal motion's at 600 K the cubic forces are 32.4% of the harmonic ones, and we trust force constants of the lattice at rest only up to 30%. The fitted force constants give no imaginary phonon.", "Its phonons' widths are on average 10.5% of their frequencies, where we trust this perturbation theory only up to 8%. Without four-phonon scattering, whose calculated rates are unsure once they are so high, the mean width would be 6.9%. The solution itself came to 0.40 W/(m K), as a mean over directions. That and the figures below may be far off, and count as no values. In our tests, crystals that were too anharmonic mostly came out at 0.4 to 0.9 times their measured conductivities, but CuI at 4 times. The force constants were fitted to the forces in 68 randomly displaced supercells, with Born charges found by perturbation theory with PBEsol+U, on the crystal as relaxed in that, with a U of 8.8 eV on Eu.", "By direction, the solution came to 0.48 W/(m K) in the plane of a and b, and 0.22 along c.", "The heat capacity is 1.32 MJ/(m³ K). In displacements as large as classical thermal motion's, the cubic forces are 32% of the harmonic ones. The strongest bonds set that figure, which says little of a loosely held atom. Over all the modes, most of which carry little heat, the phonons' widths are on average 10.5% of their frequencies, and would be 6.9% without four-phonon scattering. Four-phonon collisions make 18% of the scattering of those that carry the heat.", "Half of the heat is carried by phonons below 31 cm⁻¹, and nine tenths below 72, in a spectrum that reaches 157. Half is carried by free paths of over 4.1 nm, in modes that hold 1.2% of the heat capacity. Half is carried by phonons that are faster than 1.5 km/s, and half by those that live longer than 2.3 ps. These medians follow whichever modes still carry the heat, so more scattering can raise them. Those figures are of the mean over directions. In the worst one, half of the heat is carried by modes that hold 0.30% of the heat capacity, and the carriers' velocities have a median component that way of 0.98 km/s, and their lifetimes a median of 4.5 ps. In the best, those are 0.84%, 1.4 km/s and 2.1 ps.", "By frequency, 30% of the heat is carried below 20 cm⁻¹, and from there, in steps of 10 cm⁻¹, the shares are 19, 17, 12, 6, 5, 3, 2 and 1%, with 5% above 100. By branch, counted from the lowest at each wavevector, the first 6 carry 15, 23, 26, 11, 3 and 2%, and the other 42 together 20%.", "These are the 8 modes with the largest shares of the heat on this mesh of 490 wavevectors, each with its number of equivalent wavevectors, its frequency, speed and lifetime, and their joint share: branch 2 at q = (1/7, 0, 0), ×4, 12 cm⁻¹, 2.0 km/s, 18 ps, 4.2%; branch 3 at q = (1/7, 0, 0), ×4, 17 cm⁻¹, 2.9 km/s, 7.7 ps, 3.7%; branch 2 at q = (1/7, 0, 1/5), ×8, 14 cm⁻¹, 1.9 km/s, 9.7 ps, 3.1%; branch 3 at q = (1/7, 0, 1/5), ×8, 20 cm⁻¹, 2.7 km/s, 4.6 ps, 2.9%; branch 3 at q = (1/7, 1/7, 1/5), ×8, 28 cm⁻¹, 3.0 km/s, 3.9 ps, 2.8%; branch 3 at q = (0, 0, 1/5), ×2, 11 cm⁻¹, 2.2 km/s, 24 ps, 2.4%; branch 3 at q = (1/7, 1/7, 0), ×4, 26 cm⁻¹, 3.1 km/s, 4.8 ps, 2.2%; branch 1 at q = (1/7, 0, 1/5), ×8, 11 cm⁻¹, 1.4 km/s, 12 ps, 2.2%. The modes nearest Γ also stand for the longer waves that the mesh misses, so their shares, and those of the lowest frequencies, depend on the mesh. The four-phonon rates are sampled at random, so the lifetime and share of a mode that is scattered mostly that way can be far off.", "It would be 16% higher without four-phonon scattering, the same with one isotope of each element, and the same by relaxation times. Tunnelling between modes gives 39% of it, or 0.15 W/(m K), which is left out of the shares of the heat above. Our own correction for the longest sound waves, which phono3py's mesh samples poorly, gives 7% of the conductivity. In grains of 100 nm, whose walls scatter every phonon, it is 0.37 W/(m K), or 92% as much. That includes 0.15 W/(m K) of tunnelling, which was calculated again with the walls' scattering added to the modes' widths. Of the heat in those grains, tunnelling aside, half is carried below 33 cm⁻¹ and nine tenths below 76, and the lowest three branches carry 61%. With tunnelling, the conductivity within such a grain is 0.46 W/(m K) along a, 0.46 along b and 0.20 along c. Tunnelling isn't calculated again for the mean values without four-phonon scattering and with one isotope of each element, but is held at 0.15 W/(m K).", "By the fitted force constants, the lowest optical mode at Γ is 44 cm⁻¹, with 63% of its kinetic energy on Eu, 23% on Br (23% on Br2) and 13% on Rb; and the lowest mode of the waves that double the cell, at the zone-boundary point q = (0, 0, 1), is 25 cm⁻¹, moving the atoms mostly perpendicular to c, with 51% of its kinetic energy on Br (40% on Br2 and 11% on Br1) and 49% on Eu. Under 40 cm⁻¹ the fit can be off by tens of cm⁻¹, and can hide a weak instability. A mode can be low because its atoms are heavy, so these shares needn't show which atom is held most loosely.", "At 600 K its phonons are strongly damped. Heat then also shifts their frequencies, which is left out, and can change the value by a third or more.", "A separate calculation of its harmonic spectrum, by frozen waves, found no imaginary mode at its own wavevectors.", "The remaining notes are on the crystal's structure and ground state.", "The crystal lies 18 meV per atom above another structure of this formula, one built by analogy with a form of RbSr₂Br₅, in space group P2_1/c.", "The magnetic order is undecided, since the lowest states are too close to rank with confidence."]}, "run_times": {"this_property": ["Drawing of randomly displaced supercells: 1 s on 4 vCPUs (Intel Xeon).", "r²SCAN+rVV10 single point, 72 runs (spin-polarised): from 12 s (48 atoms, 4 k-points) to 5.0 min (80 atoms, 12 k-points) on 16 vCPUs, summing to 84 min.", "PBEsol+U single point, 2 runs (16 atoms, spin-polarised): 20 s (3×3×3 k-mesh) and 48 s (75 k-points) on 4 vCPUs (Intel Xeon).", "PBEsol+U relaxation (16 atoms, 3×3×3 k-mesh, spin-polarised, 5 steps): 56 s on 4 vCPUs (Intel Xeon).", "PBEsol+U single point with band energies (16 atoms, 75 k-points, bands at 38 k-points, spin-polarised): 25 s on 16 vCPUs (Intel Xeon).", "PBEsol+U single point with band energies (16 atoms, 75 k-points, bands at 12 k-points, spin-polarised): 49 s on 4 vCPUs (Intel Xeon).", "PBEsol+U DFPT permittivity and Born charges with their ground state (16 atoms, 16 k-points, further k-points of its own for the field's response, spin-polarised): 21 s on 16 vCPUs (Intel Xeon).", "phono3py and FourPhonon, phonon Boltzmann transport with three-phonon scattering and randomly sampled four-phonon processes, after a fit of force constants to given forces (16 atoms, 490 three-phonon q-points): 4.1 min on 16 vCPUs (Intel Xeon).", "Together these used 24 vCPU-hours."]}}